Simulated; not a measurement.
{"formula": "ZrSnGe2O7", "space_group": "C2", "property": "band gap", "method": {"name": "HSE06, without phonons or spin–orbit coupling, but for the values that name the coupling", "program": "dft"}, "notes": ["HSE06's band edges were sought on its k-mesh, at points where the ground state's bands lie at or near their edges, and where its own levels pointed to a narrower gap. So a place that symmetry doesn't fix is usually taken from those bands, and is only rough.", "The change that spin–orbit coupling makes to the gap is from HSE06 made self-consistent with it.", "Coordinates of k are in the reciprocal axes of the conventional cell."], "values": {"band_gap_eV": 4.11, "gap_type": "indirect", "valence_top_at": "near k = (0.48, 0, 0.23)", "conduction_bottom_at": "zone-boundary point k = (0, 0, 0.5)", "least_direct_gap_eV": 4.16, "least_direct_gap_at": "zone-boundary point k = (0, 0, 0.5)", "band_gap_with_spin_orbit_eV": 4.07, "least_direct_gap_with_spin_orbit_eV": 4.13}, "structure": {"cell": {"a": 7.2, "b": 8.723, "c": 4.869, "beta": 100.3}, "sites": [["Zr", "2a", 0, 0, 0], ["Sn", "2a", 0, 0.4004, 0], ["Ge", "4c", 0.2196, 0.6837, 0.432], ["O", "2b", 0, 0.6179, 0.5], ["O", "4c", 0.1255, 0.1995, 0.2478], ["O", "4c", 0.1892, 0.849, 0.2248], ["O", "4c", 0.1984, 0.0336, 0.7517]], "relaxed_in": "r²SCAN", "starting_structure": "a calculated one from the Open Quantum Materials Database"}, "ground_state": {"method": "r²SCAN", "program": "dft", "energy_above_hull_meV_per_atom": 94, "band_gap_eV": 3.34, "band_gap_with_spin_orbit_eV": 3.3, "magnetic_order": "none"}, "notes_on_the_results": {"on_the_method": {"known_error": "In our tests on crystals other than halides to which it gave 4 to 6 eV, HSE06 missed 14 measured band gaps by 0.4 eV on average, nearly always too narrow, and 28 edges of absorption by as much, either way."}}, "run_times": {"this_property": ["HSE06 single point with band energies, 2 runs (11 atoms): 14 s (24 k-points, bands at 3 k-points) and 21 s (36 k-points, bands at 7 k-points) on 16 vCPUs (AMD EPYC).", "HSE06+SOC single point with band energies (11 atoms, 24 k-points, bands at 3 k-points): 2.0 min on 16 vCPUs (AMD EPYC).", "Together these used 41 vCPU-minutes."]}}